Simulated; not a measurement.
{"formula": "Ba2BiSbO6", "space_group": "R-3", "property": "shifts of the vibrations at Γ with pressure", "method": {"name": "harmonic modes at Γ, from force constants by perturbation theory in r²SCAN, in cells with 2% less and more volume, with the shape and atoms relaxed", "program": "The DFT code, with our own scripts for the modes and their slopes", "known_error": "In our tests on 14 insulators without moments, half of 62 measured slopes, all under 10 cm⁻¹ per GPa, were met within 0.4, and nine in ten within 1.1."}, "notes": ["A Grüneisen parameter is −d ln ν/d ln V, and a slope is that times the frequency over the bulk modulus, both at zero pressure and 0 K.", "Under 50 cm⁻¹ neither a Grüneisen parameter nor a slope counts as a value, since a small error in the forces can change them much.", "In our tests, two codes' Grüneisen parameters differed by up to 0.15 for lines above 170 cm⁻¹, and mostly by up to 0.4 for those from 90 to 150, and none under 90 was compared. For a line near 90 cm⁻¹ that pressure softens fast, they were −5.9 and −4.4.", "Polar modes are taken at their transverse frequencies.", "The vibrations are calculated without spin–orbit coupling, which can shift them with such heavy atoms.", "The remaining notes are on the crystal's structure and ground state.", "With spin–orbit coupling a gap in r²SCAN is usually too narrow, so it needn't be nearer the real one than the gap without."], "values": {"highest_mode_slope_cm-1_per_GPa": 7.3, "highest_mode_gruneisen_parameter": 1.41, "least_gruneisen_parameter_of_modes_from_50_cm-1": 0.52, "modes": [{"frequency_cm-1": 25, "symmetry": "Eg", "allowed_in": "Raman", "gruneisen_parameter": null, "slope_cm-1_per_GPa": null, "kinetic_energy_and_motion": "O 92%; turns SbO₆ groups"}, {"frequency_cm-1": 93, "symmetry": "Ag", "allowed_in": "Raman", "gruneisen_parameter": 3.1, "slope_cm-1_per_GPa": 2.2, "kinetic_energy_and_motion": "Ba 99%"}, {"frequency_cm-1": 96, "symmetry": "Au", "allowed_in": "infrared", "gruneisen_parameter": 4.2, "slope_cm-1_per_GPa": 3.1, "kinetic_energy_and_motion": "Ba 59%, O 20%"}, {"frequency_cm-1": 112, "symmetry": "Eu", "allowed_in": "infrared", "gruneisen_parameter": 2.5, "slope_cm-1_per_GPa": 2.1, "kinetic_energy_and_motion": "Ba 59%, Bi 26%"}, {"frequency_cm-1": 112, "symmetry": "Eg", "allowed_in": "Raman", "gruneisen_parameter": 2.5, "slope_cm-1_per_GPa": 2.1, "kinetic_energy_and_motion": "Ba 92%"}, {"frequency_cm-1": 140, "symmetry": "Au", "allowed_in": "infrared", "gruneisen_parameter": 2.3, "slope_cm-1_per_GPa": 2.4, "kinetic_energy_and_motion": "Bi 56%, O 34%"}, {"frequency_cm-1": 144, "symmetry": "Eu", "allowed_in": "infrared", "gruneisen_parameter": 3.1, "slope_cm-1_per_GPa": 3.4, "kinetic_energy_and_motion": "O 44%, Bi 41%"}, {"frequency_cm-1": 150, "symmetry": "Ag", "allowed_in": "Raman", "gruneisen_parameter": 2.7, "slope_cm-1_per_GPa": 3.1, "kinetic_energy_and_motion": "O 100%; turns SbO₆ groups"}, {"frequency_cm-1": 211, "symmetry": "Eu", "allowed_in": "infrared", "gruneisen_parameter": 0.76, "slope_cm-1_per_GPa": 1.2, "kinetic_energy_and_motion": "O 96%; bends SbO₆ groups"}, {"frequency_cm-1": 252, "symmetry": "Au", "allowed_in": "infrared", "gruneisen_parameter": 1.37, "slope_cm-1_per_GPa": 2.6, "kinetic_energy_and_motion": "O 100%; bends SbO₆ groups"}, {"frequency_cm-1": 299, "symmetry": "Au", "allowed_in": "infrared", "gruneisen_parameter": 0.57, "slope_cm-1_per_GPa": 1.3, "kinetic_energy_and_motion": "Sb 57%, O 39%; bends SbO₆ groups"}, {"frequency_cm-1": 309, "symmetry": "Eu", "allowed_in": "infrared", "gruneisen_parameter": 0.79, "slope_cm-1_per_GPa": 1.9, "kinetic_energy_and_motion": "Sb 51%, O 46%; bends SbO₆ groups"}, {"frequency_cm-1": 329, "symmetry": "Ag", "allowed_in": "Raman", "gruneisen_parameter": 0.52, "slope_cm-1_per_GPa": 1.3, "kinetic_energy_and_motion": "O 99%; bends SbO₆ groups"}, {"frequency_cm-1": 349, "symmetry": "Eg", "allowed_in": "Raman", "gruneisen_parameter": 0.8, "slope_cm-1_per_GPa": 2.1, "kinetic_energy_and_motion": "O 100%; bends SbO₆ groups"}, {"frequency_cm-1": 504, "symmetry": "Au", "allowed_in": "infrared", "gruneisen_parameter": 2.11, "slope_cm-1_per_GPa": 8.0, "kinetic_energy_and_motion": "O 93%; stretches Sb–O antisymmetrically"}, {"frequency_cm-1": 511, "symmetry": "Eu", "allowed_in": "infrared", "gruneisen_parameter": 2.12, "slope_cm-1_per_GPa": 8.2, "kinetic_energy_and_motion": "O 94%; stretches Sb–O antisymmetrically"}, {"frequency_cm-1": 526, "symmetry": "Eg", "allowed_in": "Raman", "gruneisen_parameter": 2.27, "slope_cm-1_per_GPa": 9.0, "kinetic_energy_and_motion": "O 100%; stretches Sb–O antisymmetrically"}, {"frequency_cm-1": 685, "symmetry": "Ag", "allowed_in": "Raman", "gruneisen_parameter": 1.41, "slope_cm-1_per_GPa": 7.3, "kinetic_energy_and_motion": "O 100%; stretches Sb–O symmetrically"}], "bulk_modulus_GPa": 132, "percent_change_of_axes_for_1_percent_of_volume": {"a": 0.3, "c": 0.39}}, "structure": {"cell": {"a": 6.08, "c": 14.73}, "sites": [["Ba", "6c", 0, 0, 0.251], ["Bi", "3a", 0, 0, 0], ["Sb", "3b", 0, 0, 0.5], ["O", "18f", 0.027, 0.4679, 0.2448]], "relaxed_in": "r²SCAN", "starting_structure": "a measured one from the Crystallography Open Database"}, "ground_state": {"method": "r²SCAN", "program": "dft", "energy_above_hull_meV_per_atom": 0, "magnetic_order": "none"}, "notes_on_the_results": {"notes": ["A separate calculation of its harmonic spectrum, by frozen waves, found no imaginary mode at its own wavevectors.", "The remaining notes are on the crystal's structure and ground state.", "Without spin–orbit coupling, a wide gap in r²SCAN of an oxide of Bi is typically within about 10% of the measured edge of absorption."]}, "run_times": {"this_property": ["r²SCAN relaxation in a fixed cell, 5 runs (10 atoms, 6×6×6 k-mesh): from 8 s (3 steps) to 12 s (1 step) on 16 vCPUs, summing to 48 s.", "r²SCAN DFPT Γ-point phonons with their ground state, 3 runs (10 atoms, 4×4×4 k-mesh): 9 to 11 s each on 16 vCPUs (AMD EPYC), summing to 30 s.", "Together these used 21 vCPU-minutes."]}}